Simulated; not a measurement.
{"formula": "Na5LuW4O16", "space_group": "I4_1/a", "property": "spin–orbit splittings at the band edges", "method": {"name": "r²SCAN with spin–orbit coupling", "program": "dft", "known_error": "In our tests on 11 semiconductors with no atom heavier than tellurium, r²SCAN's split-off energies were typically 5% under the measured ones (in Carrier and Wei, arXiv:cond-mat/0403409), while its gaps are usually too narrow, and its spin splittings have had only one test against measurement (Sakano et al., arXiv:1205.3005)."}, "notes": ["The bands, and so the gap, were made self-consistent with spin–orbit coupling, with no atom moved.", "The crystal has an inversion, which with time reversal keeps every level twofold, so no band's spins are split.", "r²SCAN puts lutetium's filled 4f level too high, so it may form the valence top here or mix into it, where a real crystal's doesn't.", "The remaining notes are on the crystal's structure and ground state.", "In a wide-gap oxide of Ti, V, Nb, Ta, Mo or W, the gap in r²SCAN is typically 0 to 15% below the measured edge of absorption, by our tests."], "values": {"r²SCAN_gap_without_the_coupling_eV": 4.98, "r²SCAN_gap_with_the_coupling_eV": 4.94, "valence_top_at": "Γ", "conduction_bottom_at": "Γ", "valence_spin_splitting_meV": 0, "valence_spin_splitting_coefficient_α_eV_Å": 0, "conduction_spin_splitting_meV": 0, "conduction_spin_splitting_coefficient_α_eV_Å": 0}, "structure": {"origin_choice": 2, "cell": {"a": 11.376, "c": 11.202}, "sites": [["Na", "4a", 0, 0.25, 0.125], ["Na", "16f", 0.119, 0.0441, 0.8457], ["Lu", "4b", 0, 0.25, 0.625], ["W", "16f", 0.0915, 0.0665, 0.3665], ["O", "16f", 0.0315, 0.3975, 0.2757], ["O", "16f", 0.0604, 0.3635, 0.786], ["O", "16f", 0.0791, 0.4261, 0.557], ["O", "16f", 0.1837, 0.4644, 0.9785]], "relaxed_in": "r²SCAN", "starting_structure": "a calculated one from the Materials Project"}, "ground_state": {"method": "r²SCAN", "program": "dft", "energy_above_hull_meV_per_atom": 0, "magnetic_order": "none"}, "notes_on_the_results": {"notes": ["Without the coupling, neither edge is a threefold level that lies clear of the other bands, so no split-off energy is given."]}, "run_times": {"this_property": ["r²SCAN+SOC single point with band energies (52 atoms, 16 k-points, with a search for the band edges over many further k-points): 68 s on 16 vCPUs (AMD EPYC)."]}}